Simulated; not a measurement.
{"formula": "Ni3Ir7", "space_group": "C2/m", "property": "magnetic ground state among collinear orders", "method": {"name": "r²SCAN", "program": "dft", "known_error": "On metals of V to Ni other than oxides and halides in our tests, it told rightly whether a magnet has a net moment or is an antiferromagnet in 82 of 96, made strong magnets' net moments 14% too large on average, and gave moments to 13 of 22 that have no magnetic order. Its competing phases and elements may have used any of our builds. Put on one zero, their energies agreed within 0.13 meV per atom in nine of ten, but about one magnetic run in fifty ended in another state."}, "notes": ["The moments are spins alone, and a site's is that within a sphere whose radius is about 0.4 of its atom's shortest bond.", "A label such as Ni1 counts that element's sites, in the structure's order.", "The values with spin–orbit coupling rest on a further run, with no atom moved and the spins started along c. All the others leave it out.", "Moments that are too large can reverse the polarisation's sign, as they do in iron.", "In our tests r²SCAN made most magnetic metals' net moments too large, a few by over half. A weak moment can be several times too large, and even a large one may not be real."], "caution": "Some of these results are doubtful; see the notes after them.", "values": {"magnetic_order": "ferromagnetic", "kind_of_order_is_decided_in_this_method": true, "net_moment_μB_per_formula_unit": 4.87, "magnetisation_T": 0.43, "site_moments_μB": {"Ni1": 0.84, "Ni2": 0.79, "Ir1": 0.44, "Ir2": 0.32, "Ir3": 0.39, "Ir4": 0.37}, "spin_polarisation_at_fermi_level_percent": -10, "with_spin_orbit": {"sizes_of_spin_moments_μB": {"Ni": 0.74, "Ir": {"from": 0.28, "to": 0.4}}, "net_spin_moment_μB_per_formula_unit": 4.36}, "without_it_on_the_same_k_points": {"sizes_of_spin_moments_μB": {"Ni": 0.79, "Ir": {"from": 0.31, "to": 0.43}}, "net_spin_moment_μB_per_formula_unit": 4.71}, "list_of_orders": [{"order": "parallel spins", "energy_meV_per_magnetic_atom": 0}, {"order": "spins opposed in all of the Ir3–Ni2 pairs at 2.66 Å, all of the Ni2–Ni2 pairs at 2.69 Å and none of the Ni1–Ni2 pairs at 3.73 Å (0.4 μB on only 5/7 of the Ir)", "energy_meV_per_magnetic_atom": 24}, {"order": "spins opposed in half of the Ni2–Ni2 pairs at 2.69 Å and all of the Ni1–Ni2 pairs at 3.73 Å (no moment on Ir)", "energy_meV_per_magnetic_atom": 48}]}, "structure": {"cell": {"a": 13.558, "b": 3.766, "c": 5.328, "beta": 101.63}, "sites": [["Ni", "2a", 0, 0, 0], ["Ni", "4i", 0.1981, 0, 0.5981], ["Ir", "2c", 0, 0, 0.5], ["Ir", "4i", 0.2013, 0, 0.107], ["Ir", "4i", 0.3985, 0, 0.6988], ["Ir", "4i", 0.3995, 0, 0.1968]], "relaxed_in": "r²SCAN", "starting_structure": "a calculated one from the Alexandria database"}, "ground_state": {"method": "r²SCAN", "program": "dft", "energy_above_hull_meV_per_atom": 70}, "notes_on_the_results": {"notes": ["By their coarse meshes of k-points, the list's energies can be several meV off.", "The polarisation is averaged over about 0.1 eV, and is negative since it favours the minority spin.", "This is the lowest state found from 49 collinear starts. The list's distances and energies, per magnetic atom, are from rougher runs with fewer k-points, on the structure relaxed from parallel spins. With the two compared states relaxed and with the full k-points, the best other state lies 25 meV per magnetic atom higher. The list leaves out further states, from +58 up. The atoms that count as magnetic here are all of the Ni and 1/7 of the Ir."]}}